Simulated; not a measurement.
{"formula": "K3Cr4O12(PO4)", "space_group": "Cc", "property": "refractive index and optical absorption", "method": {"name": "r²SCAN by independent particles, moved to HSE06's gap, without excitons, local fields, phonons or spin–orbit coupling", "program": "dft", "known_error": "In our tests on 54 crystals with direct gaps over 1.2 eV, it missed the refractive index measured below the gap by 3% on average, while Abbe numbers were about a quarter too high, and absorption near the edge was often only half the measured."}, "notes": ["The chromate ion also absorbs light below this gap, by an excitation within the ion, so the gap is no edge of absorption. The onsets and the Abbe number are then too high, and the index too low.", "The onsets share the error of HSE06's gap. We have no test on chromates, and in our tests on 35 oxides of other early transition metals with wide gaps, HSE06 lay 1.0 eV above the measured edge of absorption on average.", "The remaining notes are on the crystal's structure and ground state.", "In a chromate or an alkali metal's vanadate, the gap in r²SCAN can be too wide, as four were by 15 to 23% in our tests."], "caution": "The crystal's structure or ground state is in some doubt; see the notes after the results.", "values": {"refractive_index_at_long_wavelengths": 1.84, "electronic_permittivity": 3.37, "refractive_index_at_589_nm": 1.89, "refractive_index_at_589_nm_by_polarisation": {"at 28° from c": 1.79, "at 44° from a": 1.94, "along b": 1.95}, "birefringence_at_long_wavelengths": 0.14, "birefringence_at_589_nm": 0.158, "abbe_number": 20, "onset_of_direct_absorption_at_1_per_μm_eV": 4.39, "onset_above_band_gap_eV": 0.01, "onset_of_direct_absorption_at_10_per_μm_eV": 4.55, "direct_absorption_at_589_nm_per_μm": 0, "efficiency_of_an_ideal_solar_cell_0.5_μm_thick_by_direct_absorption_percent": 0.0}, "structure": {"cell": {"a": 9.48, "b": 11.595, "c": 14.807, "beta": 106.48}, "sites": [["K", "4a", 0, 0.0165, 0], ["K", "4a", 0.0422, 0.4658, 0.0037], ["K", "4a", 0.4853, 0.2323, 0.2293], ["Cr", "4a", 0.1575, 0.4452, 0.2892], ["Cr", "4a", 0.1746, 0.0673, 0.2834], ["Cr", "4a", 0.2692, 0.2324, 0.9869], ["Cr", "4a", 0.2806, 0.2593, 0.6084], ["P", "4a", 0.4477, 0.259, 0.8251], ["O", "4a", 0.0114, 0.3598, 0.3151], ["O", "4a", 0.0675, 0.1471, 0.3499], ["O", "4a", 0.0918, 0.5157, 0.1938], ["O", "4a", 0.097, 0.234, 0.9341], ["O", "4a", 0.1255, 0.1942, 0.5829], ["O", "4a", 0.141, 0.0665, 0.7911], ["O", "4a", 0.1232, 0.11, 0.1768], ["O", "4a", 0.2157, 0.467, 0.8753], ["O", "4a", 0.2682, 0.3776, 0.5508], ["O", "4a", 0.2864, 0.3616, 0.2817], ["O", "4a", 0.3064, 0.3337, 0.0634], ["O", "4a", 0.3137, 0.1104, 0.0371], ["O", "4a", 0.3458, 0.0925, 0.3301], ["O", "4a", 0.3279, 0.2918, 0.7351], ["O", "4a", 0.4042, 0.1792, 0.5888], ["O", "4a", 0.3805, 0.2544, 0.9067]], "relaxed_in": "r²SCAN", "starting_structure": "a calculated one from the Materials Project"}, "ground_state": {"method": "r²SCAN", "program": "dft", "energy_above_hull_meV_per_atom": 18, "magnetic_order": "none"}, "notes_on_the_results": {"notes": ["Every transition is moved up by 1.27 eV, which makes the least direct gap 4.38 eV, as in HSE06. That is also its band gap, to within 0.02 eV.", "The transition across r²SCAN's least direct gap, at Γ, is weak: its Kane energy 2|p|²/m is 0.03 eV, as a mean over polarisations. Several states lie at each end, and the Kane energy is summed over those at one end. The first transition at that point whose mean Kane energy is 1 eV or more lies 0.87 eV higher.", "The polarisations' onsets lie close together: their spread, from where one reaches 1 per μm to where all do, is 0.04 eV.", "Up to 11 eV, the mean ε₂, smoothed by 0.1 eV, has 7 peaks, of which the lowest in energy and the most prominent are 2.6 at 4.7 eV, 4.7 at 5.2 eV, 5.0 at 6.1 eV and 4.4 at 7.0 eV.", "The remaining notes are on the crystal's structure and ground state.", "The crystal's relaxation moved far from the starting structure."]}, "run_times": {"this_property": ["HSE06 single point with band energies (48 atoms, 9 k-points, bands at 6 k-points): 1.8 min on 16 vCPUs (AMD EPYC).", "r²SCAN single point with independent-particle optics (48 atoms, 24 k-points, 12-point k-mesh for the optics, 382 bands, k·p interpolation between the k-points): 68 s on 16 vCPUs (AMD EPYC).", "r²SCAN single point with independent-particle optics (48 atoms, 24 k-points, 1 k-point for the optics, 119 empty bands): 46 s on 16 vCPUs (AMD EPYC).", "Together these used 59 vCPU-minutes."]}}